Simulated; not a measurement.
{"formula": "CsO2", "space_group": "I4/mmm", "property": "relaxed structure and ground state", "method": {"name": "PBEsol", "program": "VASP 6.6.1", "in_general": "The crystal is relaxed with density functional theory in VASP, a plane-wave PAW code, using PBEsol, a GGA functional, with spin. DFT starts from a learned potential's guess (PET-MAD or PET-OMat) where that lies near the starting structure, and from the starting structure too where the guess goes far. A few collinear magnetic orders are tried wherever a moment survives, and the relaxation keeps the starting symmetry unless such an order lowers it. All this is at 0 K, for perfectly ordered crystals, without zero-point energy, spin–orbit coupling, a Hubbard U or long-range dispersion forces. VASP gives the energies, forces and stresses, and our own optimiser moves the atoms and the cell, with the stress corrected for the finite cutoff.", "caveats": ["The ground state's runs didn't search the filling of the open d or f shell, so a state of lower energy, perhaps with a gap, may have been missed."]}, "values": {"volume_Å3_per_atom": 22.36, "density_g_per_cm3": 4.08, "formation_energy_eV_per_atom": -0.92, "band_gap_eV": 0.0, "magnetic_order": "ferromagnetic", "net_spin_moment_μB_per_formula_unit": 1.0, "largest_atomic_spin_moment_μB": 0.32}, "structure": {"cell": {"a": 4.325, "c": 7.172}, "sites": [["Cs", "2a", 0, 0, 0], ["O", "4e", 0, 0, 0.4073]], "relaxed_in": "PBEsol", "starting_structure": "a calculated one from the Materials Project", "before_relaxation": {"space_group": "I4/mmm", "cell": {"a": 4.366, "c": 7.254}, "sites": [["Cs", "2a", 0, 0, 0], ["O", "4e", 0, 0, 0.4077]]}}, "notes_on_the_results": {"notes": ["Relaxed CsO₂: space group I4/mmm, 3 atoms in the primitive cell, 22.36 Å³ per atom, 4.08 g/cm³", "Neighbours: Cs has 10 O (2 at 2.92 and 8 at 3.13 Å). O has 1 O at 1.33 Å and 5 Cs (1 at 2.92 and 4 at 3.13 Å).", "Formation energy: −0.920 eV per atom, from bcc Cs (space group Im-3m) and O₂ molecules.", "Magnetism: ferromagnetic, with a net moment of 1.00 μB per formula unit (μ₀M = 0.174 T). The moments within atomic spheres, whose radii are about 0.4 of each atom's shortest bond and so grow with it, are O 0.32 μB.", "This is the lowest state found from six collinear starts. On the structure relaxed from parallel spins, rougher runs with fewer k-points give the states these energies in meV per O, by the share of O–O pairs that are opposed: parallel, 0; half at 3.80 Å, half at 4.32 Å and half at 7.27 Å, +18.5; half at 3.80 Å, all at 4.32 Å and all at 7.27 Å, +28; all at 3.80 Å, none at 4.32 Å and none at 7.27 Å, +46. With each relaxed and with the full k-points, the best other state lies 9.4 meV per O higher. The list leaves out further states, from +57 up.", "Band gap (PBEsol): none, so it is a metal. The density of states at the Fermi level, averaged over about 0.1 eV, is 1.14 per eV per atom. Its spin polarisation is 100%, in favour of the minority spin. It is a half-metal: the majority spin has a gap of 4.23 eV, with the Fermi level 0.78 eV above the gap's lower edge. But its O₂ or O₃ groups have unpaired electrons, which PBEsol spreads into a band. The superoxides of K, Rb and Cs are really insulators (Kováčik et al., 2012, arXiv:1206.1423), and this crystal may well be one too."]}, "run_times": {"this_calculation": ["VASP, PBEsol single point, 10 runs: from 6 s (3 atoms, 200 k-points, light settings) to 7.5 min (12 atoms, 128 k-points, spin-polarised, light settings) on 16 vCPUs, summing to 12 min.", "The learned potential PET-OMat, finite-difference Hessian to precondition DFT's relaxation, 4 runs: from 10 s (3 atoms) to 13 s (6 atoms) on 4 vCPUs (AMD EPYC), summing to 46 s.", "VASP, PBEsol relaxation, 4 runs (spin-polarised): from 43 s (3 atoms, 7×7×7 k-mesh, 3 steps) to 5.2 min (6 atoms, 192 k-points, 7 steps) on 16 vCPUs, summing to 9.5 min.", "VASP, PBEsol single point with band energies (3 atoms, 12×12×12 k-mesh, bands at 166 k-points, spin-polarised): 40 s on 16 vCPUs (AMD EPYC).", "Together these used 6.0 vCPU-hours."]}}